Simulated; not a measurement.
{"formula": "Ca6Ag2In", "space_group": "Immm", "property": "plasma frequency and Fermi velocity", "method": {"name": "r²SCAN", "program": "The DFT code and BoltzTraP2 26.3.1", "known_error": "In our tests on 28 metals, its plasma frequencies missed the measured ones by 13% in the median and were mostly too high, most of all in the magnets Fe and FeSn, at 1.7 and 2.6 times the measured."}, "notes": ["BoltzTraP2 interpolated the bands from 439 irreducible k-points. The sums over the Fermi surface are at 300 K, without spin–orbit coupling. The plasma frequency is Drude's, unscreened. All electrons are taken to have one mean free path λ, which isn't calculated. Correlations that make electrons heavier are left out."], "values": {"plasma_frequency_eV": 2.32, "rms_fermi_velocity_1e5_m_per_s": 3.17, "resistivity_times_mean_free_path_1e-16_ohm_m2": 32.8, "lowest_plasma_frequency_eV": 1.67, "highest_plasma_frequency_eV": 3.01, "resistivity_times_mean_free_path_along_best_axis_1e-16_ohm_m2": 21.6, "resistivity_times_mean_free_path_along_worst_axis_1e-16_ohm_m2": 52.7}, "structure": {"cell": {"a": 9.88, "b": 10.311, "c": 11.129}, "sites": [["Ca", "8l", 0, 0.308, 0.2424], ["Ca", "8m", 0.2013, 0, 0.1679], ["Ca", "8n", 0.2841, 0.3179, 0], ["Ag", "4g", 0, 0.1557, 0], ["Ag", "4i", 0, 0, 0.3728], ["In", "2b", 0, 0.5, 0.5], ["In", "2d", 0.5, 0, 0.5]], "relaxed_in": "r²SCAN", "starting_structure": "a calculated one from the Alexandria database"}, "ground_state": {"method": "r²SCAN", "program": "dft", "energy_above_hull_meV_per_atom": 23, "magnetic_order": "none"}, "notes_on_the_results": {"notes": ["The plasma frequency is 3.01 eV along b, 2.07 along a and 1.67 along c, with a root mean square of 2.32. On their own k-mesh, these sums have 0.64 states per eV and atom at the Fermi level.", "The resistivity times λ is 21.6 × 10⁻¹⁶ Ω m² along b, 38.1 along a and 52.7 along c, with a harmonic mean of 32.8."]}, "run_times": {"this_property": ["r²SCAN single point with band energies, 7 runs (18 atoms, 96 k-points): from 22 s (bands at 171 k-points) to 73 s (bands at 439 k-points) on 16 vCPUs, summing to 4.9 min.", "BoltzTraP2, band interpolation and Boltzmann transport, 4 runs (18 atoms): from 2 s (9 bands, 27 irreducible k-points) to 3 s (11 bands, 439 irreducible k-points) on 4 vCPUs (AMD EPYC), summing to 9 s.", "Together these used 80 vCPU-minutes."]}}